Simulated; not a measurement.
{"subject": "A step of wet etching: the Si–N bond of Si(OPO(OH)₂)(OH)₂–NHSiH₃, attacked in water by H₂F₃⁻, with 3 further water molecules", "context": "The cluster is a free molecule that stands for one site of nitride in phosphoric acid, with no lattice to hold it. The etchant is met in concentrated HF. Clusters and etchants are crossed systematically, so this needn't be a workable etch, and one step's rate isn't a film's etch rate.", "cluster_smiles": "O=P(O)(O)O[Si:1](O)(O)[NH:2][SiH3]", "etchant_smiles": "[F-:3].F.F", "numbered_atoms": "1 is the centre, 2 leaves it, and 3 or an atom like it attacks. Protons on N, O, S and halogens are free to move, so the names are of the starting forms.", "total_charge": -1, "method": {"search": "A learned potential (OrbMol-v2), with a correction for the solvent that we fitted to DFT, searched at random for the complexes, intermediates and saddles, with protons passing directly or by way of the other molecules. It kept only paths on which the named etchant breaks the named bond, though a water may bind the centre too, and which leave the cluster's other bonds whole. So an attack by another of the molecules, on another bond or on a capping group may be faster. Most of that search ran on a quicker network that we taught to copy the potential, which then refined the lowest. All structures are closed shells, so no path by way of radicals, or of the solid's own electrons and holes, was searched.", "structures_and_vibrations": "B3LYP-D4 in PySCF, in a C-PCM continuum of water with SMD's radii (but at least 2 Å for metals), then converged the lowest candidates, followed each saddle downhill to both its ends by relaxations in short steps, and gave the vibrations, by differences of its forces. Its basis is def2-SVP on H to F, and def2-TZVP on heavier atoms without the main groups' f functions, with diffuse functions on N, chalcogens and halogens. Every structure, vibration and energy here is from DFT or beyond. ", "energies": "Final energies are single points by PySCF, in the def2-TZVPD basis with density fitting, in SMD's continuum of water at 25 °C, with SMD18's radii for Br and I and at least 2 Å for each metal. Elements past Kr have def2's scalar-relativistic core potentials, and there is no other relativity, no spin–orbit coupling and no counterpoise correction. The second continuum is C-PCM, with 1.2 times the van der Waals radii (1.32 Å for H, and at least 2.4 Å for metals) and no surface tensions. The values in a vacuum are on the same structures. There most ions with two or more negative charges don't bind their last electrons, which only the basis holds in. CCSD(T) is a composite estimate of its basis limit in a vacuum, with ωB97M-V's solvation energy added: Hartree–Fock in quadruple zeta, MP2's correlation extrapolated from triple and quadruple zeta (both by PySCF), and Psi4's DLPNO-CCSD(T) less its local MP2 in triple zeta, with its normal cut-offs, but for a tight one on pairs and looser ones on triples. The bases are jun-cc-pV(n+d)Z for H, B to F and Al to Cl, cc-pwCVnZ for the d block, and aug-cc-pwCVnZ less its highest diffuse shell for the heavier p block, with core potentials from Cu on. The d block's outer cores and the heavier p block's d shells are correlated, and other cores are frozen. On 14 small reactions of ours, the local approximation was 0.014 eV (0.6% of their mean size) from canonical CCSD(T) on average, and at most 0.04 eV (3%), and bound every complex a little too weakly.", "charges_and_bond_orders": "Charges, Wiberg's bond orders (both in intrinsic atomic orbitals) and frontier levels are ωB97M-V's in SMD. Atoms are numbered by their lines in that point's own structure, and angles are in degrees.", "free_energies": "A free energy adds to each method's energy the zero-point and thermal terms of a rigid rotor and harmonic oscillator, with Grimme's free-rotor entropy for soft modes, at 1 mol/L. Each state is the lowest arrangement that was found for it, with no symmetry number or entropy of conformers, so values are for one bond. Changes of conformer and of hydrogen bonds, the moves of protons away from an intermediate's centre or within the reactants' and products' complexes, and a metal's uptake of water are all taken to be fast.", "barriers_and_rates": "The barrier is the largest rise in free energy along the path, from the separate reactants, their complex, or any intermediate that is reached before that rise's top. B3LYP-D4, with estimated thermal terms, judges which minima off the path are so reached. But where such a minimum seemed deep enough to raise the barrier, and its way in lay within about 30 kJ/mol of that top, ωB97M-V at 25 °C settles it for all methods. Every method's barrier is along the path that is lowest by ωB97M-V, which needn't be its own lowest. Rates are Eyring's, with no tunnelling or recrossing. The continuum is that of pure water at 25 °C at every temperature, which is a rough stand-in for a hot or concentrated bath, and its own entropy is counted in the energy. Bringing molecules together costs a gas's entropy here, so a barrier from the separate reactants probably grows too fast with temperature, by roughly 15 kJ/mol in 100 K, and these rates give no reliable activation energy."}, "known_errors": "These calculations missed their check against measurements, in every method. On 31 measured rates of molecules in water, ωB97M-V's barriers are 13 kJ/mol (17%) off on average, which is over a hundredfold in rate. It orders 49 of 53 clearly different pairs of molecules' rates rightly, but its differences are about as far off as the measured ones are large. Against 19 etch rates of Si, Ge and their compounds, each taken as one site's barrier, it's 27 kJ/mol (30%) off, and orders only 16 of 21 clear pairs rightly, so it doesn't predict selectivities. Its 22 activation energies are 30 kJ/mol (51%) too low on average. No molecule tested an oxidation, fluoride's attack on Si, or any bond of Si or Ge but Si–O, and nothing tested HfO₂, ZrO₂, a low-k film or any III–V compound but AlN. For Si–N bonds, ωB97M-V's barriers are 38 kJ/mol (40%) too low on average against six etch rates of silicon nitride, and they wrongly make it faster than silica in dilute HF. In our own tests, three new searches in place of the one, with an earlier and less thorough way of following them up, moved 102 barriers by 4 kJ/mol (6%) on average, 13 of them by over 10, and by at most 26. Converging and vibrating the structures again in a triple-zeta basis on every atom moved 21 smaller cases' barriers by 1.2 kJ/mol (1.4%) on average, and by at most 4. The forces leave out the grid's response. Adding it, on a finer grid, moved 34 structures' free energies by 0.3 kJ/mol on average (0.4% of a typical barrier), and by at most 3.", "separate_reactants": {"about": "The zero of every level is the cluster alone at 1 mol/L, and the etchant together with its waters at 1 mol/L, each in the continuum.", "cluster": {"centre": "Si6", "centre's_charge": 1.92, "centre's_neighbours": [{"atoms": "Si6–N9", "group": "NH(Si), which leaves", "length_ang": 1.685, "bond_order": 0.82, "charge": -1.21, "hydrogen_bonds_accepted": 0}, {"atoms": "Si6–O5", "group": "O(P)", "length_ang": 1.676, "bond_order": 0.62, "charge": -0.97, "hydrogen_bonds_accepted": 0, "angle_from_the_leaving_atom": 114}, {"atoms": "Si6–O7", "group": "OH", "length_ang": 1.639, "bond_order": 0.74, "charge": -0.89, "hydrogen_bonds_accepted": 1, "angle_from_the_leaving_atom": 113}, {"atoms": "Si6–O8", "group": "OH", "length_ang": 1.624, "bond_order": 0.79, "charge": -0.9, "hydrogen_bonds_accepted": 0, "angle_from_the_leaving_atom": 107}], "highest_filled_eV": -10.214, "lowest_empty_eV": 0.597}, "etchant_with_its_waters": {"molecules": "HF₂⁻ + HF + 3 H₂O", "highest_filled_eV": -11.493}}, "mechanism": "associative: the centre takes a new group, and the bond breaks afterwards", "lowest_path_found": [{"point": "the reactants' complex", "molecules": "Si₂H₉PNO₆⁺ + HF₂⁻ + F⁻ + 3 H₂O", "free_energy_at_25_C_kJ_per_mol": {"ωB97M-V": -11.6, "PBE0-D3(BJ)": -25.6, "r²SCAN-D4": -34.2, "LC-ωPBE-D3(BJ)": -14.1, "ωB97M-V in C-PCM": -4.9}, "energy_without_thermal_terms_by_ωB97M-V_kJ_per_mol": -82.4, "centre": "Si6", "centre's_charge": 1.94, "centre's_neighbours": [{"atoms": "Si6–N9", "group": "NH₂(Si), which leaves", "length_ang": 1.812, "bond_order": 0.57, "charge": -0.99, "hydrogen_bonds_accepted": 0}, {"atoms": "Si6–O5", "group": "O(P)", "length_ang": 1.629, "bond_order": 0.7, "charge": -0.98, "hydrogen_bonds_accepted": 0, "angle_from_the_leaving_atom": 104}, {"atoms": "Si6–O7", "group": "OH", "length_ang": 1.603, "bond_order": 0.84, "charge": -0.92, "hydrogen_bonds_accepted": 0, "angle_from_the_leaving_atom": 108}, {"atoms": "Si6–O8", "group": "OH", "length_ang": 1.602, "bond_order": 0.84, "charge": -0.93, "hydrogen_bonds_accepted": 0, "angle_from_the_leaving_atom": 105}], "imaginary_modes_counted_as_real_per_cm": ["6i"]}, {"point": "saddle 1", "what": "Between the two ends of its descents, Si6–F11 forms and H19 moves from O16 to F13.", "unstable_mode_per_cm": "162i", "that_mode_mostly_changes": ["Si6–F11"], "free_energy_at_25_C_kJ_per_mol": {"ωB97M-V": 5.8, "PBE0-D3(BJ)": 2.8, "r²SCAN-D4": -11.6, "LC-ωPBE-D3(BJ)": 8.6, "ωB97M-V in C-PCM": 12.6}, "energy_without_thermal_terms_by_ωB97M-V_kJ_per_mol": -66.0, "centre": "Si6", "centre's_charge": 1.89, "centre's_neighbours": [{"atoms": "Si6–N9", "group": "NH₂(Si), which leaves", "length_ang": 1.855, "bond_order": 0.52, "charge": -0.96, "hydrogen_bonds_accepted": 0}, {"atoms": "Si6–O5", "group": "O(P)", "length_ang": 1.641, "bond_order": 0.69, "charge": -0.98, "hydrogen_bonds_accepted": 0, "angle_from_the_leaving_atom": 97}, {"atoms": "Si6–O7", "group": "OH", "length_ang": 1.617, "bond_order": 0.8, "charge": -0.91, "hydrogen_bonds_accepted": 0, "angle_from_the_leaving_atom": 94}, {"atoms": "Si6–O8", "group": "OH", "length_ang": 1.61, "bond_order": 0.82, "charge": -0.91, "hydrogen_bonds_accepted": 0, "angle_from_the_leaving_atom": 98}, {"atoms": "Si6–F11", "group": "F", "length_ang": 2.345, "bond_order": 0.17, "charge": -0.62, "hydrogen_bonds_accepted": 3, "angle_from_the_leaving_atom": 175}], "other_changing_bonds": [{"atoms": "F13–H19", "length_ang": 1.097, "bond_order": 0.45}, {"atoms": "O16–H19", "length_ang": 1.26, "bond_order": 0.37}]}, {"point": "intermediate 1", "what": "an adduct", "molecules": "Si₂H₉PNO₆F + HF₂⁻ + 3 H₂O", "free_energy_at_25_C_kJ_per_mol": {"ωB97M-V": -50.8, "PBE0-D3(BJ)": -46.1, "r²SCAN-D4": -59.9, "LC-ωPBE-D3(BJ)": -42.4, "ωB97M-V in C-PCM": -39.6}, "energy_without_thermal_terms_by_ωB97M-V_kJ_per_mol": -138.8, "centre": "Si6", "centre's_charge": 1.9, "centre's_neighbours": [{"atoms": "Si6–N9", "group": "NH₂(Si), which leaves", "length_ang": 1.979, "bond_order": 0.42, "charge": -0.94, "hydrogen_bonds_accepted": 0}, {"atoms": "Si6–O5", "group": "O(P)", "length_ang": 1.689, "bond_order": 0.59, "charge": -0.98, "hydrogen_bonds_accepted": 0, "angle_from_the_leaving_atom": 84}, {"atoms": "Si6–O7", "group": "OH", "length_ang": 1.653, "bond_order": 0.73, "charge": -0.9, "hydrogen_bonds_accepted": 1, "angle_from_the_leaving_atom": 93}, {"atoms": "Si6–O8", "group": "OH", "length_ang": 1.662, "bond_order": 0.73, "charge": -0.91, "hydrogen_bonds_accepted": 0, "angle_from_the_leaving_atom": 85}, {"atoms": "Si6–F11", "group": "F", "length_ang": 1.689, "bond_order": 0.53, "charge": -0.64, "hydrogen_bonds_accepted": 0, "angle_from_the_leaving_atom": 175}]}, {"point": "saddle 2", "what": "Between the two ends of its descents, Si6–N9 breaks.", "unstable_mode_per_cm": "31i", "that_mode_mostly_changes": ["Si6–N9"], "free_energy_at_25_C_kJ_per_mol": {"ωB97M-V": -43.7, "PBE0-D3(BJ)": -40.3, "r²SCAN-D4": -58.3, "LC-ωPBE-D3(BJ)": -33.7, "ωB97M-V in C-PCM": -33.8}, "energy_without_thermal_terms_by_ωB97M-V_kJ_per_mol": -107.9, "centre": "Si6", "centre's_charge": 1.99, "centre's_neighbours": [{"atoms": "Si6–N9", "group": "NH₂(Si), which leaves", "length_ang": 2.925, "bond_order": 0.07, "charge": -1.01, "hydrogen_bonds_accepted": 0}, {"atoms": "Si6–O5", "group": "O(P)", "length_ang": 1.637, "bond_order": 0.68, "charge": -0.98, "hydrogen_bonds_accepted": 0, "angle_from_the_leaving_atom": 75}, {"atoms": "Si6–O7", "group": "OH", "length_ang": 1.606, "bond_order": 0.82, "charge": -0.93, "hydrogen_bonds_accepted": 0, "angle_from_the_leaving_atom": 80}, {"atoms": "Si6–O8", "group": "OH", "length_ang": 1.629, "bond_order": 0.76, "charge": -0.91, "hydrogen_bonds_accepted": 0, "angle_from_the_leaving_atom": 75}, {"atoms": "Si6–F11", "group": "F", "length_ang": 1.622, "bond_order": 0.6, "charge": -0.6, "hydrogen_bonds_accepted": 0, "angle_from_the_leaving_atom": 178}]}, {"point": "the products' complex", "molecules": "SiH₃PO₆F⁻ + SiH₆N⁺ + F⁻ + HF + 3 H₂O", "free_energy_at_25_C_kJ_per_mol": {"ωB97M-V": -86.6, "PBE0-D3(BJ)": -93.3, "r²SCAN-D4": -104.0, "LC-ωPBE-D3(BJ)": -82.0, "ωB97M-V in C-PCM": -80.1}, "energy_without_thermal_terms_by_ωB97M-V_kJ_per_mol": -163.0, "centre": "Si6", "centre's_charge": 2.0, "centre's_neighbours": [{"atoms": "Si6–N9", "group": "NH₃(Si), which leaves", "length_ang": 3.948, "bond_order": 0, "charge": -0.81, "hydrogen_bonds_accepted": 0}, {"atoms": "Si6–O5", "group": "O(P)", "length_ang": 1.63, "bond_order": 0.69, "charge": -1.0, "hydrogen_bonds_accepted": 0}, {"atoms": "Si6–O7", "group": "OH", "length_ang": 1.608, "bond_order": 0.82, "charge": -0.95, "hydrogen_bonds_accepted": 0}, {"atoms": "Si6–O8", "group": "OH", "length_ang": 1.616, "bond_order": 0.79, "charge": -0.94, "hydrogen_bonds_accepted": 0}, {"atoms": "Si6–F11", "group": "F", "length_ang": 1.608, "bond_order": 0.62, "charge": -0.59, "hydrogen_bonds_accepted": 0}], "imaginary_modes_counted_as_real_per_cm": ["10i"]}], "barrier": {"at_25_C_kJ_per_mol": {"ωB97M-V": 17.4, "PBE0-D3(BJ)": 28.4, "r²SCAN-D4": 22.6, "LC-ωPBE-D3(BJ)": 22.7, "ωB97M-V in C-PCM": 17.5}, "range_over_the_methods_kJ_per_mol": 11.0, "that_range_as_percent_of_ωB97M-V's_barrier": 63, "by_ωB97M-V_it_runs": "from the reactants' complex to saddle 1", "its_parts_by_ωB97M-V_kJ_per_mol": {"energy_in_a_vacuum": 34.6, "the_continuum": -18.2, "zero_point_energy": -0.6, "thermal_enthalpy": 0.1, "minus_T_times_entropy": 1.5}, "the_same_rise_by_the_structures'_B3LYP-D4_kJ_per_mol": 30.9}, "rates": [{"celsius": 25, "barrier_by_ωB97M-V_kJ_per_mol": 17.4, "log10_of_the_rate_per_second_with_1_mol_per_L_of_etchant": {"ωB97M-V": 9.7, "PBE0-D3(BJ)": 7.8, "r²SCAN-D4": 8.8, "LC-ωPBE-D3(BJ)": 8.8, "ωB97M-V in C-PCM": 9.7}, "log10_of_the_dilute_rate_constant_from_the_separate_reactants_by_ωB97M-V_L_per_mol_s": "so high that the reactants' meeting would limit it"}, {"celsius": 80, "barrier_by_ωB97M-V_kJ_per_mol": 18.0, "log10_of_the_rate_per_second_with_1_mol_per_L_of_etchant": {"ωB97M-V": 10.2, "PBE0-D3(BJ)": 8.6, "r²SCAN-D4": 9.5, "LC-ωPBE-D3(BJ)": 9.5, "ωB97M-V in C-PCM": 9.2}}], "ways_into_side_wells": [{"from": "the reactants' complex", "to": "an adduct", "point": "saddle 3", "what": "Between the two ends of its descents, Si6–F11 forms.", "unstable_mode_per_cm": "107i", "that_mode_mostly_changes": ["Si6–F11"], "free_energy_at_25_C_kJ_per_mol": {"ωB97M-V": 26.9, "PBE0-D3(BJ)": 20.4, "r²SCAN-D4": 9.5, "LC-ωPBE-D3(BJ)": 28.1, "ωB97M-V in C-PCM": 30.3}, "energy_without_thermal_terms_by_ωB97M-V_kJ_per_mol": -41.5, "centre": "Si6", "centre's_charge": 1.89, "centre's_neighbours": [{"atoms": "Si6–N9", "group": "NH(Si), which leaves", "length_ang": 1.697, "bond_order": 0.79, "charge": -1.21, "hydrogen_bonds_accepted": 0}, {"atoms": "Si6–O5", "group": "O(P)", "length_ang": 1.674, "bond_order": 0.62, "charge": -0.97, "hydrogen_bonds_accepted": 0, "angle_from_the_leaving_atom": 101}, {"atoms": "Si6–O7", "group": "OH", "length_ang": 1.641, "bond_order": 0.74, "charge": -0.88, "hydrogen_bonds_accepted": 1, "angle_from_the_leaving_atom": 117}, {"atoms": "Si6–O8", "group": "OH", "length_ang": 1.65, "bond_order": 0.72, "charge": -0.89, "hydrogen_bonds_accepted": 1, "angle_from_the_leaving_atom": 118}, {"atoms": "Si6–F11", "group": "F", "length_ang": 2.556, "bond_order": 0.11, "charge": -0.74, "hydrogen_bonds_accepted": 1, "angle_from_the_leaving_atom": 80}]}], "net_reaction": {"about": "That bond's reaction with the neutral reagent, between separate molecules in the continuum with no explicit water, each at 1 mol/L but for water, which is pure. Against eight measured equilibria, ωB97M-V's net reactions are 28 kJ/mol (109%) too favourable for the four in which HF replaces a borate's OH, and 6 (47%) off on average for the rest. Against the NBS tables (Wagman et al., J. Phys. Chem. Ref. Data 11, Suppl. 2, 1982), ωB97M-V in SMD hydrates a lone HF 14 kJ/mol (43%) too weakly, and a water 4 kJ/mol (16%) too strongly, which by itself makes the side with HF too high.", "smiles": "F + O=P(O)(O)O[Si](O)(O)N[SiH3] >> N[SiH3] + O=P(O)(O)O[Si](O)(O)F", "free_energy_at_25_C_kJ_per_mol": {"ωB97M-V": -62.4, "PBE0-D3(BJ)": -58.3, "r²SCAN-D4": -68.1, "LC-ωPBE-D3(BJ)": -56.4, "CCSD(T)": -63.2, "ωB97M-V in C-PCM": -62.5}, "energy_without_thermal_terms_by_ωB97M-V_kJ_per_mol": -48.9}, "other_saddles_or_held_points": {"about": "These are the structures' own B3LYP-D4 energies, with no thermal terms, above the reactants' complex. None is on the paths above.", "list": [{"between": ["intermediate 1", "an adduct"], "is_a_saddle": true, "energy_kJ_per_mol": 12.0, "changing_bonds_ang": ["O–H 1.28", "F–H 1.37", "O–H 1.15", "O–H 1.06"]}, {"between": ["the products' complex", "an adduct"], "is_a_saddle": true, "energy_kJ_per_mol": 22.3, "changing_bonds_ang": ["Si–N 2.48", "O–H 1.39", "F–H 1.03"]}, {"between": ["the products' complex", "an adduct"], "is_a_saddle": true, "energy_kJ_per_mol": 25.0, "changing_bonds_ang": ["Si–N 2.52"]}, {"between": ["intermediate 1", "an adduct"], "is_a_saddle": true, "energy_kJ_per_mol": 41.3, "changing_bonds_ang": ["O–H 1.15", "N–H 1.39"]}, {"between": ["the reactants' complex", "an adduct"], "is_a_saddle": true, "energy_kJ_per_mol": 51.2, "changing_bonds_ang": ["O–H 1.49", "Si–F 2.26", "F–H 1.20", "O–H 1.04", "O–H 1.15"]}]}, "starts_in_the_search": 8706, "series": ["Si(OH)₂R–NHSiH₃, in which what changes is the group R on the centre", "Si(OPO(OH)₂)(OH)₂–NHSiH₃ with each etchant"], "structures_ang": {"the separate cluster": ["O -1.229 -2.379 0.938", "P -1.022 -1.959 -0.573", "O -1.813 -2.811 -1.470", "O 0.541 -1.938 -0.850", "O -1.355 -0.430 -0.660", "Si -0.827 0.918 0.184", "O -0.561 0.235 1.651", "O -2.023 2.013 0.113", "N 0.556 1.636 -0.457", "Si 2.231 1.179 -0.323", "H -0.925 -1.688 1.571", "H 0.982 -2.806 -0.837", "H -0.129 0.725 2.366", "H -2.939 1.748 0.288", "H 0.372 2.398 -1.115", "H 2.731 0.523 -1.558", "H 3.053 2.390 -0.082", "H 2.358 0.244 0.815"], "the reactants' complex": ["O -1.764 0.773 1.460", "P -1.062 1.722 0.465", "O -0.579 2.975 1.097", "O -2.000 2.021 -0.749", "O 0.131 0.887 -0.181", "Si 1.634 0.262 -0.109", "O 2.265 0.115 -1.574", "O 2.602 1.000 0.933", "N 1.399 -1.397 0.581", "Si 1.285 -1.551 2.406", "F -1.133 -1.499 -2.991", "F 0.780 -0.408 -3.594", "F -2.839 -1.202 0.677", "O -3.065 -0.074 -1.748", "O -0.823 -2.494 -0.469", "O 2.020 3.429 1.643", "H -0.165 -0.942 -3.303", "H -2.428 1.194 -1.203", "H -2.256 -0.139 1.100", "H 2.452 1.964 1.204", "H 0.509 -1.831 0.142", "H 0.617 -2.842 2.655", "H 0.484 -0.406 2.866", "H 2.667 -1.528 2.916", "H 1.696 -0.097 -2.371", "H 2.160 -2.009 0.246", "H -3.122 -0.585 -0.905", "H -2.385 -0.555 -2.275", "H -0.904 -2.196 -1.402", "H -1.591 -2.072 -0.009", "H 1.049 3.376 1.448", "H 2.369 4.107 1.043"], "saddle 1": ["O -2.964 -1.102 1.344", "P -2.277 0.069 0.658", "O -2.662 1.409 1.189", "O -2.513 0.004 -0.910", "O -0.708 -0.178 0.809", "Si 0.730 0.166 0.097", "O 0.814 1.369 -0.980", "O 1.800 -1.037 0.094", "N 1.449 1.163 1.486", "Si 2.946 2.139 1.132", "F -0.307 -0.953 -1.684", "F -2.623 -3.352 0.728", "F 1.397 -3.641 -0.190", "O -0.631 2.912 2.182", "O 0.389 0.727 -3.572", "O -0.744 -3.420 -1.139", "H -2.773 -2.316 0.999", "H -1.729 -0.417 -1.381", "H 0.384 -3.605 -0.609", "H 1.603 -1.989 -0.086", "H 0.696 1.833 1.807", "H 2.487 3.415 0.557", "H 3.782 1.364 0.198", "H 3.625 2.338 2.429", "H 0.655 1.224 -1.948", "H 1.611 0.543 2.291", "H -0.565 3.716 1.643", "H -1.415 2.424 1.820", "H 0.025 -0.070 -3.124", "H -0.374 1.162 -3.981", "H -1.447 -3.433 -0.441", "H -0.660 -2.463 -1.420"], "intermediate 1": ["O 2.530 2.385 -1.913", "P 1.875 1.748 -0.750", "O 1.384 2.815 0.285", "O 2.881 0.774 -0.027", "O 0.661 0.826 -1.115", "Si -1.014 0.758 -1.317", "O -1.901 0.644 0.074", "O -1.699 0.598 -2.823", "N -0.723 -1.196 -1.428", "Si 0.588 -1.739 -2.551", "F -1.165 2.439 -1.338", "F 1.983 -0.879 1.680", "F 0.503 -2.468 0.912", "O -1.787 -1.380 1.907", "O -0.537 2.294 1.874", "O 0.128 0.146 3.403", "H 0.878 -0.192 2.865", "H 2.495 0.138 0.658", "H -1.181 1.834 1.289", "H -1.977 1.436 -3.223", "H -0.471 -1.571 -0.501", "H 0.207 -3.081 -3.045", "H 0.696 -0.791 -3.674", "H 1.838 -1.810 -1.774", "H -1.918 -0.175 0.625", "H 1.207 -1.740 1.257", "H -1.067 -1.983 1.627", "H -2.539 -1.947 2.136", "H -1.614 -1.645 -1.670", "H 0.631 2.574 0.953", "H -0.630 -0.393 3.095", "H -0.261 1.582 2.508"], "saddle 2": ["O -0.722 -0.370 1.534", "P -1.448 0.863 1.001", "O -1.080 2.157 1.645", "O -3.007 0.653 1.094", "O -1.186 0.923 -0.574", "Si -0.112 1.524 -1.654", "O 1.390 1.717 -1.119", "O -0.345 0.830 -3.109", "N 0.647 -1.277 -1.284", "Si 1.960 -1.762 -2.295", "F -0.592 3.058 -1.870", "F 2.949 0.032 0.061", "F -1.437 -2.642 1.191", "O -3.782 -1.666 0.144", "O 1.369 2.503 2.722", "O 1.834 -0.016 2.129", "H 2.402 -0.008 1.117", "H -3.350 -0.227 0.730", "H 1.275 2.703 3.665", "H -0.612 1.409 -3.840", "H 0.786 -1.199 -0.280", "H 2.898 -2.716 -1.644", "H 1.363 -2.428 -3.482", "H 2.762 -0.612 -2.778", "H 1.960 1.003 -0.722", "H -1.125 -1.677 1.329", "H -3.045 -2.221 0.477", "H -4.581 -2.020 0.565", "H -0.267 -1.680 -1.475", "H 0.442 2.447 2.367", "H 0.881 -0.246 1.919", "H 1.771 0.943 2.435"], "the products' complex": ["O 1.683 -0.647 0.124", "P 1.794 0.661 0.860", "O 2.603 0.655 2.137", "O 2.362 1.809 -0.053", "O 0.308 1.096 1.250", "Si -0.953 2.124 1.148", "O -1.007 2.920 -0.247", "O -2.287 1.298 1.534", "N -0.690 -0.961 -1.302", "Si -0.678 -2.267 -2.553", "F -0.756 3.259 2.269", "F -0.987 1.485 -2.299", "F 1.870 -0.802 3.911", "O 1.582 1.708 -2.512", "O 0.354 -2.307 1.971", "O -2.062 -1.334 1.228", "H -0.891 -0.005 -1.717", "H 2.058 1.781 -1.030", "H 2.193 -0.174 3.169", "H -2.254 0.301 1.477", "H 0.239 -0.870 -0.814", "H 0.361 -1.890 -3.530", "H -0.355 -3.525 -1.853", "H -2.025 -2.296 -3.154", "H -1.034 2.374 -1.105", "H -1.379 -1.131 -0.541", "H 1.791 2.521 -2.995", "H 0.583 1.649 -2.499", "H 0.737 -1.927 2.784", "H 0.854 -1.852 1.256", "H -1.231 -1.724 1.612", "H -2.785 -1.930 1.474"], "saddle 3": ["O 1.441 2.898 0.442", "P 1.730 1.499 -0.011", "O 2.583 0.661 0.986", "O 2.530 1.518 -1.344", "O 0.384 0.748 -0.255", "Si -0.395 -0.730 -0.347", "O -0.979 -0.875 1.180", "O 0.833 -1.780 -0.679", "N -1.520 -0.420 -1.579", "Si -1.759 1.055 -2.455", "F -1.341 -3.080 -0.689", "F 1.838 0.566 3.329", "F -0.476 3.309 1.841", "O -2.353 -3.098 1.595", "O -0.486 0.902 3.015", "O 2.827 -0.838 -2.312", "H 2.278 0.623 1.978", "H 2.687 0.598 -1.779", "H -0.742 0.225 2.308", "H 0.405 -2.657 -0.803", "H -2.088 -1.223 -1.847", "H -0.542 1.475 -3.197", "H -2.142 2.179 -1.563", "H -2.854 0.816 -3.427", "H -1.541 -1.664 1.436", "H 0.337 3.160 1.235", "H -3.313 -2.981 1.543", "H -2.038 -3.234 0.641", "H 0.599 0.751 3.201", "H -0.585 1.800 2.608", "H 2.122 -1.313 -1.808", "H 2.560 -0.892 -3.244"]}, "run_times": ["search by a learned potential (OrbMol-v2) plus a model of solvation (32 atoms): 976 s on 32 vCPUs (Intel Xeon).", "convergence of saddles, with the descents to their ends, by B3LYP-D4 in C-PCM water, in PySCF, 8 runs (32 atoms): 667 to 1,492 s each on 16 vCPUs (AMD EPYC, Intel Xeon).", "relaxation of the lowest candidates by B3LYP-D4 in C-PCM water, in PySCF, 4 runs (32 atoms): 368 to 820 s each on 16 vCPUs (AMD EPYC).", "vibrations by B3LYP-D4 in C-PCM water, in PySCF, 7 runs (32 atoms): 1,194 to 1,683 s each on 32 vCPUs (AMD EPYC, Intel Xeon).", "def2-TZVPD single points in PySCF, in four functionals in SMD water, and in ωB97M-V also in C-PCM and a vacuum, 11 runs (32 atoms): 963 to 1,535 s each on 8 vCPUs (AMD EPYC, Intel Xeon).", "search by a learned potential (OrbMol-v2) plus a model of solvation, 4 runs (13 to 18 atoms): 104 to 416 s each on 16 vCPUs (AMD EPYC, Intel Xeon).", "relaxation of the lowest candidates by B3LYP-D4 in C-PCM water, in PySCF (18 atoms): 240 s on 8 vCPUs (AMD EPYC).", "vibrations by B3LYP-D4 in C-PCM water, in PySCF, 2 runs (13 to 18 atoms): 157 to 286 s each on 16 vCPUs (AMD EPYC, Intel Xeon).", "relaxation of the lowest candidates by B3LYP-D4 in C-PCM water, in PySCF, 8 runs (2 to 14 atoms): 12 to 359 s each on 4 vCPUs (AMD EPYC).", "vibrations by B3LYP-D4 in C-PCM water, in PySCF, 4 runs (2 to 14 atoms): 7 to 282 s each on 4 vCPUs (AMD EPYC).", "def2-TZVPD single points in PySCF, in four functionals in SMD water, and in ωB97M-V also in C-PCM and a vacuum, 6 runs (2 to 18 atoms): 11 to 383 s each on 4 vCPUs (AMD EPYC).", "search by a learned potential (OrbMol-v2) plus a model of solvation, 2 runs (2 to 7 atoms): 11 to 22 s each on 4 vCPUs (AMD EPYC)."]}